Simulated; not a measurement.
{"formula": "CaPdSn4", "space_group": "P2_1/m", "property": "electric field gradients and quadrupole couplings", "method": {"name": "r²SCAN", "program": "our DFT code", "known_error": "In our tests on 74 crystals, 83 quadrupole couplings of various elements lay typically 10% from the measured ones, and within 25% four times in five, though small ones can be far off."}, "notes": ["The gradients are for atoms at rest. Vzz is the tensor's principal value of largest size. A coupling is the size of eQVzz/h, for the isotope's tabulated quadrupole moment Q (Stone, IAEA, INDC(NDS)-0833, 2021). A site's number counts its element's sites in the structure's order.", "Spin–orbit coupling is left out, which can move the gradients at and beside Sn. In our tests it moved some heavy elements' by next to nothing, and Bi's in Bi₂Se₃ by over half.", "The gradient at Pd is what is left of large parts that cancel. In our repeats of gradients over 0.3 × 10²¹ V/m² that passed our other checks, our DFT code's and VASP's sizes differed by over a quarter at 3 of 36 sites of Pd and 12 of 55 of Pt.", "The remaining notes are on the crystal's structure and ground state.", "r²SCAN puts grey tin, the reference for Sn, about 0.1 eV per atom too far below white tin, the metal (against the real difference in Mehl et al., arXiv:2010.07168). So a metal's formation energy can be about 0.1 eV too high for each Sn atom, as our fit to measured intermetallics also finds, with a wide scatter. That changes its energy above the hull only where elemental Sn is a competing phase."], "caution": "Some of these results are doubtful; see the notes after them.", "structure": {"cell": {"a": 4.507, "b": 7.423, "c": 9.231, "beta": 103.63}, "sites": [["Ca", "2e", 0.3686, 0.25, 0.7476], ["Pd", "2e", 0.7109, 0.25, 0.4164], ["Sn", "2a", 0, 0, 0], ["Sn", "2e", 0.5582, 0.25, 0.117], ["Sn", "4f", 0.1895, 0.035, 0.3736]], "relaxed_in": "r²SCAN", "starting_structure": "a calculated one from the Alexandria database"}, "values": {"sites": {"Ca": {"Vzz_1e21_V_per_m2": -0.72, "asymmetry": 0.74, "Vzz_axis": "along a", "isotope": "43Ca", "quadrupole_coupling_size_MHz": 0.713, "highest_NQR_line_MHz": 0.144}, "Pd": {"Vzz_1e21_V_per_m2": 1.04, "asymmetry": 0.27, "isotope": "105Pd", "quadrupole_coupling_size_MHz": 16.5, "highest_NQR_line_MHz": 4.89}, "Sn1": {"Vzz_1e21_V_per_m2": -6.73, "asymmetry": 0.32}, "Sn2": {"Vzz_1e21_V_per_m2": -12.0, "asymmetry": 0.11}, "Sn3": {"Vzz_1e21_V_per_m2": 11.0, "asymmetry": 0.09}}}, "ground_state": {"method": "r²SCAN", "program": "our DFT code", "energy_above_hull_meV_per_atom": 86, "magnetic_order": "none"}, "notes_on_the_results": {"notes": ["At Pd, Sn1, Sn2 and Sn3, a coarser mesh of k-points may change the gradient by up to a quarter, or by 0.04 × 10²¹ V/m² where it is small."]}, "run_times": {"this_property": ["Our DFT code, r²SCAN single point with electric field gradients, 2 runs (12 atoms): 15 s (330 k-points) and 25 s (672 k-points) on 16 vCPUs (AMD EPYC)."]}}